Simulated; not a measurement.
{"material": "Au₅Zn₈ with Ga on 3 of 16 Zn sites", "family": "alloyed compounds of solder joints and wire bonds", "design": {"compound": "Au5Zn8", "pad_additive": "none", "pad_percent": 20, "solder_additive": "Ga", "solder_percent": 20}, "formula": "Au10Zn13Ga3", "started_from": "a measured structure of the plain compound (Wyckoff, The Structure of Crystals, second edition, 1931; Crystallography Open Database 5910022)", "space_group_of_that_start": "I-43m", "method": "r²SCAN, at 0 K, with the cell and atoms relaxed and without spin–orbit coupling", "check_against_measurements": {"summary": "For plain compounds the change of volume passed its check against diffraction, where differences between two missed by 1.6 percentage points (root mean square, 106 crystals), or 2.1 for those of Fe and Co (19). So did an additive's effect on it in alloys without Fe or Co, missing by 0.8 in 10 series. The heat was compared with calorimetry on 52 crystals, and on 11 additions, whose effects it missed by 3.7 kJ for each mole of atoms, against a bar of 2.5, and the energy above rivals is unchecked.", "properties": {"change of volume": {"bar": "missed, with an error in an additive's effect of 1.01 percentage points in alloys with Fe or Co, the only ones that missed, against a bar of 1 and 1.7 for predicting no change", "least_change_taken_as_resolved": "2.2 percentage points"}, "heat of reaction": {"bar": "missed, with an error in a change of 11 kJ for each mole of atoms, against a bar of 8 and 27 for predicting no change", "least_change_taken_as_resolved": "11.1 kJ/mol of atoms"}}}, "warnings": "The compound is in the lowest of the ordered structures that were tried, which isn't always the one that is known, and it may form only when hot or under pressure. Most measured compounds of Cu, Ni, Fe and Co give out more heat than is calculated, so a positive heat needn't mean that one doesn't form. The rivals are the elements and a list of binary compounds, calculated in the same way, with no solid solutions or ternary compounds. Phonons aren't tested.", "volume_change_on_forming_from_the_solid_elements_percent": -1.26, "heat_of_formation_kJ_per_mole_of_atoms": -15.2, "energy_above_its_rivals_kJ_per_mole_of_atoms": 4.78, "rivals_lowest_mixture_by_shares_of_the_atoms": {"AuGa2": 0.173, "AuZn": 0.481, "AuZn3": 0.346}, "largest_move_of_an_atom_on_relaxing_angstrom": 0.89, "largest_strain_of_the_cells_shape_percent": 4.1, "passes_the_test_of_stability": false, "test_of_stability": "On relaxing, no atom moves by over 0.6 Å and the cell's shape strains by at most 12%. The crystal also lies at most 5 kJ for each mole of atoms above its rivals, or, if the compound without additives already lies above its own rivals, at most 5 kJ more than that.", "volume_cubic_angstrom_per_atom": 15.971, "density_g_per_cm3": 12.112, "structure_before_relaxing": {"cell_angstrom": [[4.7045, -6.6531, 0.0], [4.7045, 6.6531, 0.0], [-4.7045, 0.0, 6.6531]], "symbols": ["Au", "Au", "Au", "Au", "Au", "Au", "Au", "Au", "Au", "Au", "Ga", "Ga", "Zn", "Zn", "Zn", "Zn", "Zn", "Zn", "Ga", "Zn", "Zn", "Zn", "Zn", "Zn", "Zn", "Zn"], "fractional_positions": [[0.656, 0.656, 0.656], [-0.0, 0.0, 0.344], [0.344, 0.0, 0.0], [0.0, 0.344, 0.0], [0.6442, 0.6442, -0.0], [0.3558, -0.0, 0.3558], [0.3558, 0.3558, -0.0], [0.6442, 0.0, 0.6442], [-0.0, 0.3558, 0.3558], [0.0, 0.6442, 0.6442], [0.2178, 0.2178, 0.2178], [-0.0, -0.0, 0.7822], [0.7822, 0.0, 0.0], [0.0, 0.7822, 0.0], [0.6256, 0.3494, 0.3494], [0.0, 0.2762, 0.6506], [0.3744, 0.7238, 0.7238], [-0.0, 0.6506, 0.2762], [0.3494, 0.3494, 0.6256], [0.2762, 0.6506, 0.0], [0.7238, 0.7238, 0.3744], [0.6506, 0.2762, 0.0], [0.3494, 0.6256, 0.3494], [0.6506, -0.0, 0.2762], [0.7238, 0.3744, 0.7238], [0.2762, 0.0, 0.6506]]}, "structure_after_relaxing": {"cell_angstrom": [[4.5534, -6.5896, -0.0247], [4.5534, 6.5896, -0.0247], [-4.5894, 0.0, 6.9445]], "symbols": ["Au", "Au", "Au", "Au", "Au", "Au", "Au", "Au", "Au", "Au", "Ga", "Ga", "Zn", "Zn", "Zn", "Zn", "Zn", "Zn", "Ga", "Zn", "Zn", "Zn", "Zn", "Zn", "Zn", "Zn"], "fractional_positions": [[0.62946, 0.62946, 0.66076], [0.04274, 0.04274, 0.45509], [0.39968, -0.01856, -0.0297], [-0.01856, 0.39968, -0.0297], [0.70424, 0.70424, 0.0647], [0.33864, -0.0412, 0.30537], [0.36898, 0.36898, 0.08172], [0.66986, -0.01181, 0.61376], [-0.0412, 0.33864, 0.30537], [-0.01181, 0.66986, 0.61376], [0.16401, 0.16401, 0.21156], [0.02569, 0.02569, 0.80281], [0.74426, -0.00268, -0.03953], [-0.00268, 0.74426, -0.03953], [0.61466, 0.33033, 0.349], [-0.00679, 0.33928, 0.64355], [0.31689, 0.6502, 0.66822], [0.01267, 0.67769, 0.28664], [0.37393, 0.37393, 0.74559], [0.31944, 0.65095, 0.00129], [0.70743, 0.70743, 0.38045], [0.65095, 0.31944, 0.00129], [0.33033, 0.61466, 0.349], [0.67769, 0.01267, 0.28664], [0.6502, 0.31689, 0.66822], [0.33928, -0.00679, 0.64355]]}, "additives_sites": "One ordered arrangement, the lowest that the learned potential PET-MAD found on relaxing candidates. It also gave the starting volume.", "unused_percentage": "Where the design's additive is \"none\", nothing is added, and the percentage beside it has no effect.", "run_times": ["search of arrangements with the learned potential PET-MAD (26 atoms): 110 s on 16 vCPUs (AMD EPYC).", "r²SCAN relaxation of the cell, 2 runs (26 atoms): 2,094 to 2,168 s each on 16 vCPUs (AMD EPYC).", "r²SCAN bands in the DFT code (26 atoms): 134 s on 16 vCPUs (AMD EPYC)."]}